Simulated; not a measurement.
{"material": "amorphous SiO₂/largely crystalline HfO₂ with an oxide layer of 50% Ba and 50% La", "family": "dipole layers between amorphous silica and largely crystalline hafnia", "design": {"dopant": "Ba", "codopant": "La", "share": 50}, "added_cations_1e14_per_cm2": {"Ba": 3.63, "La": 3.63}, "method": "Learned potentials made this structure. NEP89 quenched the two films, and PET-MAD relaxed them, and then, with every mass set to 25 u, melted the middle of the stack at 5000 K, held it at 3200 K for 4.5 ps, cooled it to 1400 K in 9 ps and then to 100 K, and relaxed it. r²SCAN at 500 eV (PAW, Γ point, dipole correction) then relaxed it for up to 12 steps, towards 0.12 eV/Å. Atoms tagged 0 stayed where the potentials put them, and those tagged 2 moved as one body. The undoped stacks' and crystalline oxides' values were calculated beforehand in the DFT code, with the same PAW files. A threshold shift is the vacuum step of a blank, which is the same stack with a layer of HfO₂, less this stack's.", "check_against_measurements": "This method missed its check: for six elements, differences between mean shifts were 0.32 V off, where 0.25 was allowed and predicting no change gives 0.44. That supports a large change's direction, and not its size. The other quantities are unchecked. No measured shift was compared for Ba.", "limits": "There is no silicon channel, gate metal or fixed charge, and the layer was put at the interface by hand. The potentials have no explicit long-range electrostatics. PET-MAD's energies favour large dipoles more than r²SCAN's do, so it probably exaggerates differences between layers. The slab's free faces can set its gap. The melt's height is fixed by an assumed volume for each oxide, which the added thickness mostly repeats.", "note": "This is one small glass. Its step scatters from glass to glass by 0.6 to 1.2 V, depending on the layer, so only the mean of many is a prediction. A state's shares are as the DFT code divides it among the atoms, and another division would give other shares.", "zero_of_the_shifts": "The blank only adds HfO₂ to HfO₂, which should shift nothing, yet its vacuum step lies 0.26 ± 0.05 V from that of the stack with no layer, for an unknown cause. So the zero of these shifts is unsure by about that much, and those from the blank were mostly more negative than the measured ones.", "threshold_shift_of_all_cells_V": {"mean": -1.017, "standard_error": 0.071, "cells": 128, "mean_from_the_stack_with_no_layer": -0.752}, "r2SCAN": {"vacuum_step_hafnia_less_silica_eV": -0.614, "slab_gap_eV": 4.197, "highest_filled_state_shares": {"O": 0.86, "Si": 0.01, "Hf": 0.01, "La": 0.09, "Ba": 0.03}, "lowest_empty_state_shares": {"O": 0.63, "Si": 0.05, "Hf": 0.09, "La": 0.06, "Ba": 0.17}, "threshold_shift_V": -1.009, "largest_force_left_eV_per_angstrom": 0.473, "dopants": {"Ba": {"effective_coordination_number": 4.04, "oxygen_bond_angstrom": 2.63, "share_of_its_oxygens_on_Si": 0.4, "share_of_its_oxygens_on_Hf": 0.47}, "La": {"effective_coordination_number": 5.02, "oxygen_bond_angstrom": 2.381, "share_of_its_oxygens_on_Si": 0.5, "share_of_its_oxygens_on_Hf": 0.39}}, "Si_O_Si_bridges": 44, "oxygens_on_one_Si": 8, "O_O_bonds": 0}, "structure_from_the_learned_potentials": {"cell_angstrom": [10.5, 10.5, 30.0], "elements": "O Si O Si O O O Si Si Si Si O O O O O O O Si O O O O O O O O Si Si O O O Si Si Si Si O O O O O Si O Si Si O O Si O O O Si Si Si O O Si O O O O O O O O O O Si Si O O Si O O O O Hf O Hf O Hf O O O O O O O Hf O O O O Hf O Hf Hf Hf Hf Hf O O O O O O O O Hf Hf O O O O O O O O Hf Hf O O Hf O Hf O O Hf O Hf O Hf O O Hf O Hf O Hf Hf O Hf O O O La Ba O O O O La O O Ba O Ba O O La La Ba", "tags": "111000110111011110001100110111010010110011110001111000000001000001000001122112111111121221121221221122221211112111222112122222222112112122121122111111111111111111", "positions_angstrom": [[8.752, 4.859, 12.359], [5.918, 2.45, 11.729], [6.245, 2.456, 10.089], [8.991, 2.382, 6.562], [5.299, 9.043, 7.461], [9.316, 6.219, 5.476], [6.783, 1.077, 12.191], [8.315, 0.766, 11.741], [4.609, 7.704, 8.044], [0.876, 5.533, 10.299], [10.458, 1.247, 13.737], [2.0, 10.319, 10.593], [9.418, 9.768, 7.823], [0.721, 9.135, 12.476], [7.291, 5.406, 10.18], [1.917, 6.786, 10.129], [4.063, 5.256, 9.968], [3.86, 3.095, 8.349], [1.38, 1.75, 6.921], [6.755, 5.609, 5.468], [1.379, 1.081, 12.884], [4.453, 7.762, 9.667], [10.026, 8.776, 5.475], [5.055, 3.831, 6.209], [6.56, 3.873, 12.22], [8.545, 1.2, 10.209], [8.08, 2.36, 7.916], [3.518, 6.717, 10.549], [9.94, 5.85, 12.806], [10.018, 5.892, 14.39], [10.437, 7.407, 7.673], [9.288, 1.633, 12.665], [5.292, 5.45, 6.142], [2.692, 6.386, 6.493], [2.697, 0.987, 9.666], [8.342, 5.941, 9.101], [3.784, 6.918, 12.083], [9.88, 5.678, 9.721], [0.071, 2.704, 6.834], [8.96, 0.892, 5.857], [1.726, 4.249, 9.779], [1.965, 10.168, 12.203], [0.752, 5.32, 11.951], [9.91, 8.727, 11.665], [9.948, 10.167, 6.325], [8.339, 5.241, 7.661], [8.464, 3.611, 5.643], [7.363, 1.645, 9.185], [8.591, 9.671, 11.941], [6.725, 6.562, 12.592], [9.075, 2.701, 16.9], [4.161, 2.634, 6.827], [5.199, 0.071, 7.976], [8.218, 5.172, 6.042], [0.951, 0.298, 6.322], [2.693, 2.35, 6.155], [10.4, 7.28, 6.043], [2.547, 5.174, 7.586], [3.906, 0.121, 8.954], [10.243, 8.711, 10.095], [8.208, 7.57, 8.942], [5.4, 6.366, 7.509], [3.919, 6.022, 5.458], [6.625, 0.3, 8.683], [1.715, 1.569, 8.484], [3.081, 2.129, 10.675], [4.995, 1.237, 6.85], [9.597, 8.398, 8.673], [3.162, 4.442, 8.914], [3.12, 7.67, 7.387], [1.366, 6.71, 5.641], [7.256, 5.286, 11.816], [5.547, 2.81, 20.927], [1.894, 9.716, 24.537], [1.894, 6.218, 24.542], [4.645, 2.405, 12.668], [4.442, 4.426, 20.328], [1.892, 2.715, 24.538], [7.03, 9.634, 19.159], [0.319, 9.6, 20.87], [4.653, 1.052, 20.327], [7.797, 4.362, 18.765], [0.1, 4.486, 18.826], [5.214, 6.262, 20.901], [5.976, 0.896, 18.83], [4.299, 4.468, 22.528], [3.246, 9.668, 12.99], [9.548, 4.474, 22.527], [3.044, 7.966, 24.113], [5.592, 8.085, 18.77], [3.315, 10.029, 20.051], [9.552, 7.966, 22.528], [5.169, 5.03, 18.606], [3.041, 0.966, 24.11], [6.819, 0.968, 22.724], [1.347, 6.199, 19.005], [0.458, 9.716, 23.008], [5.709, 6.218, 23.012], [4.418, 8.095, 20.381], [9.354, 7.846, 20.359], [9.545, 0.972, 22.525], [1.574, 4.468, 22.723], [9.585, 9.72, 24.476], [9.583, 2.72, 24.478], [1.921, 6.091, 17.127], [9.586, 6.218, 24.484], [8.366, 2.478, 20.214], [0.709, 0.946, 19.149], [1.6, 9.462, 19.176], [9.183, 4.419, 20.333], [6.823, 4.469, 22.722], [0.164, 6.21, 20.858], [0.274, 2.753, 20.903], [0.213, 7.917, 18.833], [4.295, 0.967, 22.528], [7.146, 6.217, 24.541], [4.336, 9.719, 24.486], [3.467, 2.442, 19.489], [7.553, 2.415, 18.14], [8.29, 0.968, 24.11], [5.683, 9.709, 20.869], [4.336, 6.215, 24.481], [8.295, 7.967, 24.112], [1.578, 7.967, 22.722], [3.041, 4.465, 24.112], [7.142, 2.72, 24.539], [6.826, 7.966, 22.724], [5.705, 2.719, 23.012], [7.144, 9.716, 24.538], [9.549, 0.867, 20.394], [8.554, 0.473, 18.439], [5.706, 9.716, 23.013], [8.103, 8.024, 18.56], [8.304, 9.669, 20.671], [0.456, 2.718, 23.009], [0.166, 2.564, 14.615], [8.293, 4.468, 24.111], [1.57, 0.967, 22.721], [1.52, 2.927, 19.268], [0.458, 6.219, 23.012], [8.13, 6.206, 20.363], [6.891, 6.188, 18.484], [4.3, 7.973, 22.531], [4.332, 2.717, 24.48], [6.351, 2.681, 16.624], [0.71, 4.48, 15.952], [7.775, 3.688, 14.883], [2.684, 7.625, 19.579], [1.621, 2.722, 17.3], [9.478, 7.303, 12.245], [5.499, 8.504, 14.593], [2.587, 3.347, 12.579], [1.791, 9.743, 17.243], [2.513, 4.731, 19.876], [4.098, 3.662, 16.663], [10.051, 10.498, 14.654], [7.9, 7.82, 15.135], [2.57, 4.227, 14.66], [7.194, 6.011, 16.582], [5.343, 8.625, 12.492], [0.052, 0.906, 16.772], [3.07, 8.253, 15.51]]}, "structure_after_r2SCAN": {"cell_angstrom": [10.5, 10.5, 30.0], "elements": "O Si O Si O O O Si Si Si Si O O O O O O O Si O O O O O O O O Si Si O O O Si Si Si Si O O O O O Si O Si Si O O Si O O O Si Si Si O O Si O O O O O O O O O O Si Si O O Si O O O O Hf O Hf O Hf O O O O O O O Hf O O O O Hf O Hf Hf Hf Hf Hf O O O O O O O O Hf Hf O O O O O O O O Hf Hf O O Hf O Hf O O Hf O Hf O Hf O O Hf O Hf O Hf Hf O Hf O O O La Ba O O O O La O O Ba O Ba O O La La Ba", "tags": "111000110111011110001100110111010010110011110001111000000001000001000001122112111111121221121221221122221211112111222112122222222112112122121122111111111111111111", "positions_angstrom": [[8.81, 4.842, 12.318], [6.162, 2.465, 11.834], [6.441, 2.411, 10.201], [8.991, 2.382, 6.562], [5.299, 9.043, 7.461], [9.316, 6.219, 5.476], [7.366, 1.443, 12.424], [8.701, 0.841, 11.72], [4.609, 7.704, 8.044], [0.899, 5.512, 10.286], [10.933, 1.422, 13.651], [2.027, 10.383, 10.596], [9.418, 9.768, 7.823], [0.851, 9.18, 12.495], [7.302, 5.373, 10.171], [1.957, 6.77, 10.174], [4.09, 5.241, 9.942], [3.86, 3.095, 8.349], [1.38, 1.75, 6.921], [6.755, 5.609, 5.468], [1.902, 0.987, 13.05], [4.465, 7.754, 9.663], [10.026, 8.776, 5.475], [5.055, 3.831, 6.209], [6.45, 4.021, 12.288], [8.667, 1.061, 10.121], [8.08, 2.36, 7.916], [3.566, 6.685, 10.564], [10.046, 5.792, 12.791], [10.184, 5.764, 14.367], [10.437, 7.407, 7.673], [9.972, 1.633, 12.326], [5.292, 5.45, 6.142], [2.692, 6.386, 6.493], [2.728, 1.045, 9.671], [8.342, 5.941, 9.101], [3.951, 6.818, 12.073], [9.891, 5.7, 9.726], [0.071, 2.704, 6.834], [8.96, 0.892, 5.857], [1.713, 4.247, 9.709], [2.176, 10.104, 12.178], [0.82, 5.248, 11.923], [10.051, 8.727, 11.687], [9.948, 10.167, 6.325], [8.339, 5.241, 7.661], [8.464, 3.611, 5.643], [7.442, 1.596, 9.194], [8.776, 9.726, 12.03], [6.936, 6.67, 12.526], [9.906, 2.994, 16.798], [4.161, 2.634, 6.827], [5.199, 0.071, 7.976], [8.218, 5.172, 6.042], [0.951, 0.298, 6.322], [2.693, 2.35, 6.155], [10.4, 7.28, 6.043], [2.547, 5.174, 7.586], [3.906, 0.121, 8.954], [10.266, 8.698, 10.095], [8.208, 7.57, 8.942], [5.4, 6.366, 7.509], [3.919, 6.022, 5.458], [6.625, 0.3, 8.683], [1.715, 1.569, 8.484], [3.128, 2.215, 10.644], [4.995, 1.237, 6.85], [9.597, 8.398, 8.673], [3.162, 4.442, 8.914], [3.12, 7.67, 7.387], [1.366, 6.71, 5.641], [7.313, 5.316, 11.813], [6.473, 3.115, 20.863], [2.86, 10.026, 24.48], [2.861, 6.529, 24.484], [4.872, 2.058, 12.641], [5.326, 4.712, 20.285], [2.859, 3.026, 24.48], [7.971, 9.95, 19.139], [1.278, 9.918, 20.815], [5.576, 1.357, 20.275], [8.705, 4.704, 18.72], [0.989, 4.778, 18.751], [6.155, 6.565, 20.822], [6.921, 1.214, 18.814], [5.266, 4.779, 22.471], [3.472, 9.459, 12.801], [10.515, 4.784, 22.469], [4.011, 8.277, 24.056], [6.513, 8.419, 18.747], [4.247, 10.318, 19.976], [10.519, 8.276, 22.471], [6.033, 5.306, 18.574], [4.008, 1.277, 24.053], [7.786, 1.279, 22.667], [2.248, 6.494, 18.935], [1.425, 10.027, 22.951], [6.676, 6.528, 22.955], [5.325, 8.41, 20.323], [10.279, 8.147, 20.334], [10.512, 1.283, 22.468], [2.54, 4.779, 22.666], [10.552, 10.031, 24.419], [10.55, 3.031, 24.42], [2.665, 6.314, 17.012], [10.553, 6.528, 24.426], [9.298, 2.797, 20.172], [1.621, 1.239, 19.072], [2.519, 9.752, 19.116], [10.108, 4.734, 20.292], [7.79, 4.78, 22.665], [1.124, 6.507, 20.795], [1.227, 3.054, 20.837], [1.13, 8.219, 18.803], [5.262, 1.278, 22.47], [8.113, 6.528, 24.483], [5.302, 10.029, 24.428], [4.356, 2.732, 19.458], [8.415, 2.766, 18.112], [9.257, 1.279, 24.052], [6.615, 10.016, 20.823], [5.302, 6.526, 24.424], [9.262, 8.278, 24.055], [2.545, 8.278, 22.664], [4.008, 4.776, 24.054], [8.109, 3.03, 24.482], [7.792, 8.277, 22.666], [6.672, 3.03, 22.954], [8.111, 10.027, 24.481], [10.481, 1.185, 20.345], [9.477, 0.797, 18.397], [6.673, 10.027, 22.955], [9.023, 8.314, 18.602], [9.246, 9.998, 20.65], [1.423, 3.029, 22.951], [0.737, 2.875, 14.263], [9.26, 4.779, 24.054], [2.537, 1.278, 22.664], [2.423, 3.217, 19.168], [1.425, 6.529, 22.955], [9.075, 6.503, 20.398], [7.726, 6.521, 18.522], [5.267, 8.284, 22.473], [5.299, 3.028, 24.423], [7.126, 3.011, 16.666], [1.262, 4.692, 15.959], [8.446, 3.411, 14.681], [3.632, 7.917, 19.42], [2.442, 2.998, 17.19], [9.651, 7.299, 12.293], [5.843, 8.619, 14.415], [2.937, 3.385, 12.662], [2.583, 10.01, 17.161], [3.415, 5.023, 19.769], [4.885, 4.174, 16.534], [10.287, 10.922, 14.721], [8.245, 8.035, 14.909], [3.112, 4.462, 14.612], [7.817, 6.451, 16.63], [5.573, 8.581, 12.317], [0.867, 1.138, 16.748], [3.524, 8.337, 15.38]]}, "run_times": ["melt and quench of 2 cells with the learned potential PET-MAD, 64 runs (162 atoms): 1,986 to 5,332 s each on 4 vCPUs (AMD EPYC, Intel Xeon).", "r²SCAN relaxation, 128 runs (162 atoms): 138 to 1,000 s each on 16 vCPUs (AMD EPYC, Intel Xeon).", "HSE06 single point, 4 runs (162 atoms): 457 to 751 s each on 16 vCPUs (AMD EPYC)."]}